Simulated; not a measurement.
{"formula": "ZnPtF6", "space_group": "R-3", "property": "point defect", "of": {"defect": "Pt vacancy"}, "method": {"name": "HSE06 supercell at one k-point, with the atoms held where r²SCAN left them after a search in PBEsol, and corrected for its size", "program": "VASP 6.6.1, with our DFT code for the band gap and the permittivities, and pydefect 0.10.1 for the correction", "known_error": "This sort of defect wasn't checked systematically, but donors' levels deeper than 0.1 eV were 0.3 eV from measured ones on average, and anion vacancies' 0.5 eV."}, "notes": ["Charges from +4 to −4 were calculated, in a supercell of 64 atoms whose images lie 9.9 Å apart. There, at one mean-value k-point, away from Γ, VASP relaxed 50 defect structures with PBEsol, and then, with r²SCAN, the best at each charge that the defect held. A relaxation stops, often at its first step in the second functional, once it is predicted to gain under 4 meV more in the first or 8 meV in the second, and that gain is counted. One that runs out of steps may have up to 50 meV left. The size correction (after Kumagai and Oba) uses a static permittivity of 5.3 to 6.1 by axis.", "The remaining notes are on the crystal's structure and ground state.", "In our tests on compounds of Rh, Ir, Pd, Pt or Au with oxygen or a halogen, the gap in r²SCAN was typically 30 to 50% narrower than HSE06's, which may itself be too wide.", "With spin–orbit coupling a gap in r²SCAN is usually too narrow, so it needn't be nearer the real one than the gap without."], "caution": "Some of these results are doubtful; see the notes after them.", "values": {"stable_charges": null, "transition_levels": null}, "structure": {"cell": {"a": 4.97, "c": 13.79}, "sites": [["Zn", "3a", 0, 0, 0], ["Pt", "3b", 0, 0, 0.5], ["F", "18f", 0.0084, 0.3555, 0.2489]], "relaxed_in": "r²SCAN", "starting_structure": "a measured one from the Crystallography Open Database"}, "ground_state": {"method": "r²SCAN", "program": "our DFT code", "energy_above_hull_meV_per_atom": 0, "magnetic_order": "none"}, "notes_on_the_results": {"notes": ["The defect's levels aren't settled, since at a charge of −2 a run didn't finish or didn't settle. The study goes on without counting those runs of the defect, so none of the numbers below is settled.", "VASP then ran HSE06 on five of the defect's structures and on the perfect cell, with the atoms held. Those are the states that were stable in r²SCAN or might become so, and the hybrid hasn't tested any other charge. The valence-band top is the perfect cell's highest level, moved by r²SCAN's step from its k-point to the true top, and the gap of 4.4 eV is HSE06's by our DFT code. These values leave out spin–orbit coupling, which narrows the ground state's gap by 0.11 eV.", "Its levels in HSE06 aren't settled, since not every run finished soundly.", "Counting from the valence-band top, the study from r²SCAN's energies, in the same gap, has (0/−1) not settled; (−1/−2) at 0.86 eV; (−2/−4) at 4.20 eV.", "These further numbers aren't settled. By HSE06's own states, at −2 and −4, the charge is −2 throughout the gap."]}, "run_times": {"this_property": ["Our DFT code, r²SCAN single point (8 atoms, 98 k-points): 5 s on 4 vCPUs (AMD EPYC).", "Our DFT code, HSE06 single point with band energies (8 atoms, 98 k-points, bands at 1 k-point): 26 s on 16 vCPUs (AMD EPYC).", "Our DFT code, r²SCAN single point with band energies (8 atoms, 6×6×6 k-mesh, bands at 4 k-points): 6 s on 4 vCPUs (AMD EPYC).", "Our DFT code, r²SCAN DFPT Γ-point phonons, permittivity and Born charges with their ground state (8 atoms, 196 k-points, further k-points of its own for the field's response): 17 s on 16 vCPUs (AMD EPYC).", "pydefect, finite-size charge corrections, 55 runs: 2 to 5 s each on 4 vCPUs, summing to 2.5 min.", "Its runs, timed or not, include those on the perfect crystal, and the semilocal search for the defect's structures."]}}